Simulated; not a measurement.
{"formula": "Cs6HI2Cl3", "space_group": "C2/m", "property": "Bader charges", "method": {"name": "r²SCAN+rVV10, with Bader's analysis of the density", "program": "our DFT code", "known_error": "In our tests on over 100 crystals, our DFT code's and VASP's mean charges of an element differed by 0.01 e in the median, and by about 0.3 e at most, in perchlorates, where our DFT code's match a calculation with all the electrons."}, "notes": ["A Bader charge is not an oxidation state: in a salt it's usually smaller, and in an alloy it also counts how the atoms share the space.", "Our own script averages the atoms' charges, and gives any maximum of the density on a bond between two like atoms of a non-metal or metalloid to those atoms.", "The values leave out spin–orbit coupling.", "The remaining notes are on the crystal's structure and ground state.", "The gap in r²SCAN+rVV10 is typically 20 to 30% too narrow, by our tests."], "values": {"mean_charges_e": {"Cs": 0.83, "H": -0.79, "I": -0.8, "Cl": -0.86}, "mean_basin_volumes_Å3": {"Cs": 41.9, "H": 29.8, "I": 60.2, "Cl": 40.6}}, "structure": {"cell": {"a": 21.947, "b": 5.045, "c": 10.125, "beta": 103.27}, "sites": [["Cs", "4i", 0.1591, 0, 0.6069], ["Cs", "4i", 0.1614, 0, 0.0637], ["Cs", "4i", 0.4923, 0, 0.236], ["H", "2a", 0, 0, 0], ["I", "4i", 0.3339, 0, 0.6625], ["Cl", "2c", 0, 0, 0.5], ["Cl", "4i", 0.3294, 0, 0.1579]], "relaxed_in": "r²SCAN+rVV10", "starting_structure": "a calculated one from the Alexandria database"}, "ground_state": {"method": "r²SCAN+rVV10", "program": "our DFT code", "energy_above_hull_meV_per_atom": 67, "magnetic_order": "none"}, "notes_on_the_results": {"notes": ["The basins leave out 4% of the cell, where the density is under 0.001 electrons per bohr³."]}, "run_times": {"this_property": ["Our DFT code, r²SCAN+rVV10 single point with Bader charges (12 atoms, 80 k-points): 24 s on 16 vCPUs (Intel Xeon)."]}}